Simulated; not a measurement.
{"series": "Loss of OtBu from Ta(OtBu)Z4 as a radical, in the gas", "what_changes": "the ligand Z, which stays", "about": "These values are gathered from the members' own records, and the series may have further members that aren't given here. A pair of members is compared in the methods that have both. The methods disagree on it if two put it in opposite orders, each by more than any stated margin, and it's otherwise too close to tell if one is within that margin. Signs are counted likewise. A percentage is null where the mean size is within the margin. Agreement between methods doesn't show that they're right.", "quantities": [{"quantity": "the reaction's enthalpy at 298 K, in kJ/mol", "methods_and_checks": ["Single points, in Gaussian bases, on PBE0-D3(BJ) structures, with shared vibrational and spin–orbit terms. CCSD(T) is in a triple-zeta basis, with MP2's correction to quadruple zeta. A member may never have been made. The check that follows covers only the members that are marked as within it. On 30 measured transition metals' bond enthalpies (nearly all to F, Cl or methyl, and none of them to Zr or Hf), ωB97M-V is off by a mean of 18 kJ/mol (4.8%), and passes the marks that were set beforehand."], "members": [{"member": "TaF4(OtBu) (Z = F)", "ωB97M-V": 452.2, "PBE0-D3(BJ)": 441.5, "r²SCAN-D4": 444.9, "ωB97M(2)": 466.5, "CCSD(T)": 473.3}, {"member": "TaCl4(OtBu) (Z = Cl)", "ωB97M-V": 395.9, "PBE0-D3(BJ)": 391.8, "r²SCAN-D4": 395.5, "ωB97M(2)": 417.3, "CCSD(T)": 420.7}, {"member": "Ta(OtBu)5 (Z = OtBu, tert-butoxo)", "ωB97M-V": 419.7, "PBE0-D3(BJ)": 400.5, "r²SCAN-D4": 397.1, "ωB97M(2)": 427.5}], "agreement": {"margin": 4.0, "all methods": {"on_each_member's_sign": {"agree": 3, "disagree": 0}, "on_each_pair's_order": {"agree": 2, "disagree": 0, "too_close_to_tell": 1}}, "PBE0-D3(BJ) against ωB97M-V": {"on_each_member's_sign": {"agree": 3, "disagree": 0}, "on_each_pair's_order": {"agree": 3, "disagree": 0}, "mean_difference": -11.3, "mean_absolute_difference_as_percent_of_the_mean_size": 2.7, "mean_absolute_difference_in_changes_between_members_as_percent_of_their_mean_size": 26.8}, "r²SCAN-D4 against ωB97M-V": {"on_each_member's_sign": {"agree": 3, "disagree": 0}, "on_each_pair's_order": {"agree": 2, "disagree": 0, "too_close_to_tell": 1}, "mean_difference": -10.1, "mean_absolute_difference_as_percent_of_the_mean_size": 2.4, "mean_absolute_difference_in_changes_between_members_as_percent_of_their_mean_size": 39.4}, "ωB97M(2) against ωB97M-V": {"on_each_member's_sign": {"agree": 3, "disagree": 0}, "on_each_pair's_order": {"agree": 3, "disagree": 0}, "mean_difference": 14.5, "mean_absolute_difference_as_percent_of_the_mean_size": 3.4, "mean_absolute_difference_in_changes_between_members_as_percent_of_their_mean_size": 24.2}, "CCSD(T) against ωB97M-V": {"on_each_member's_sign": {"agree": 2, "disagree": 0}, "on_each_pair's_order": {"agree": 1, "disagree": 0}, "mean_difference": 23.0, "mean_absolute_difference_as_percent_of_the_mean_size": 5.4, "mean_absolute_difference_in_changes_between_members_as_percent_of_their_mean_size": 6.6}}}, {"quantity": "the length of the bond that breaks, in Å", "methods_and_checks": ["Relaxed in PBE0-D3(BJ), in the DFT code. On 33 measured gas-phase bond lengths, PBE0-D3(BJ) is off by a mean of 0.009 Å (0.5%), and passes the marks that were set beforehand."], "members": [{"member": "TaF4(OtBu) (Z = F)", "PBE0-D3(BJ)": 1.819}, {"member": "TaCl4(OtBu) (Z = Cl)", "PBE0-D3(BJ)": 1.794}, {"member": "Ta(OtBu)5 (Z = OtBu, tert-butoxo)", "PBE0-D3(BJ)": 1.925}]}]}